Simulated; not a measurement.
{"formula": "C10H16O2", "space_group": "Cc", "property": "orbital make-up of the electronic states", "method": {"name": "r²SCAN+rVV10, with Löwdin's projections of the states", "program": "our DFT code", "known_error": "In our tests on 61 crystals, our DFT code and VASP agreed within 0.05 eV on a centre and 1 point on a share nine times in ten, but another choice of orbitals often changes a share by 10 to 60% of itself, and typically moves a centre by 0.1 eV, or by 0.3 for an early metal's d and 0.7 for a metal's p."}, "notes": ["Our DFT code projects the states on free atoms' orbitals, made orthogonal by Löwdin's method, and our own script averages over energy, so counts and shares are approximate.", "A shell's centre is the mean energy of the middle 80% of its filled states, over all its element's atoms, and its marks are the means around their 10% and 90% points. Its count includes its share of the bonds, so a formally empty shell has one too.", "What a shell has below the lowest energy that is counted, as in the 2s bands of N, O and F, is left out, so its count can be short.", "Energies are from the valence-band top, and states are counted down to −12 eV. A shell may have gaps between its marks, so its centre is a mean and needn't be a level. Weight in a distant band can pull a mark far out, and the centre too.", "The shares of the highest filled and the lowest empty state are means over any states that are degenerate with them. Those within 0.3 eV can differ, since a flatter band nearby can outweigh that state.", "The rest of the states lies in shells that aren't named, such as most elements' outer s, or in no orbital, as between the atoms.", "The remaining notes are on the crystal's structure and ground state.", "In a crystal of molecules, the gap in r²SCAN+rVV10 was typically 35 to 45% narrower than by G₀W₀ in our tests."], "values": {"filled_shells": {"C 2p": {"electrons_per_atom": 2.9, "centre_eV": -4.36, "lower_mark_eV": -8.4, "upper_mark_eV": -1.7}, "H 1s": {"electrons_per_atom": 0.7, "centre_eV": -4.64, "lower_mark_eV": -9.4, "upper_mark_eV": -1.8}, "O 2p": {"electrons_per_atom": 4.7, "centre_eV": -3.54, "lower_mark_eV": -7.4, "upper_mark_eV": -0.3}}, "shares_within_0.3_eV_of_the_valence_band_top_percent": {"O 2p": 53, "C 2p": 35, "H 1s": 11, "the rest": 2}, "shares_within_0.3_eV_of_the_conduction_band_bottom_percent": {"C 2p": 58, "O 2p": 26, "H 1s": 9, "the rest": 7}, "shares_of_the_highest_filled_state_percent": {"O 2p": 53, "C 2p": 34, "H 1s": 11, "the rest": 2}, "shares_of_the_lowest_empty_state_percent": {"C 2p": 57, "O 2p": 25, "H 1s": 10, "the rest": 8}}, "structure": {"cell": {"a": 16.538, "b": 5.752, "c": 10.783, "beta": 125.23}, "sites": [["C", "4a", 0, 0.005, 0], ["C", "4a", 0.0429, 0.098, 0.9168], ["C", "4a", 0.0528, 0.2179, 0.586], ["C", "4a", 0.1539, 0.1371, 0.0275], ["C", "4a", 0.1637, 0.1779, 0.6963], ["C", "4a", 0.2116, 0.0807, 0.6209], ["C", "4a", 0.2138, 0.2578, 0.5173], ["C", "4a", 0.3185, 0.2878, 0.5645], ["C", "4a", 0.3217, 0.0191, 0.7374], ["C", "4a", 0.3722, 0.0708, 0.6576], ["H", "4a", 0.0093, 0.1373, 0.0808], ["H", "4a", 0.0078, 0.2629, 0.8611], ["H", "4a", 0.0246, 0.2797, 0.6504], ["H", "4a", 0.0277, 0.0244, 0.328], ["H", "4a", 0.0402, 0.3558, 0.5068], ["H", "4a", 0.1674, 0.2721, 0.1092], ["H", "4a", 0.1755, 0.0439, 0.7787], ["H", "4a", 0.1802, 0.4624, 0.8111], ["H", "4a", 0.1859, 0.2029, 0.9696], ["H", "4a", 0.3216, 0.3229, 0.4682], ["H", "4a", 0.3304, 0.1617, 0.2743], ["H", "4a", 0.3529, 0.1302, 0.8373], ["H", "4a", 0.347, 0.4433, 0.6374], ["H", "4a", 0.3599, 0.0722, 0.0813], ["H", "4a", 0.4204, 0.4738, 0.9209], ["H", "4a", 0.452, 0.0964, 0.7363], ["O", "4a", 0.1419, 0.3552, 0.4089], ["O", "4a", 0.2152, 0.3848, 0.7743]], "relaxed_in": "r²SCAN+rVV10", "starting_structure": "a measured one from the Crystallography Open Database"}, "ground_state": {"method": "r²SCAN+rVV10", "program": "our DFT code", "energy_above_hull_meV_per_atom": 105, "magnetic_order": "none"}, "notes_on_the_results": {"notes": ["The remaining notes are on the crystal's structure and ground state.", "Its volume ends 6% smaller than in the measured structure from which it began. The calculation leaves out thermal and zero-point expansion."]}, "run_times": {"this_property": ["Our DFT code, r²SCAN+rVV10 single point with density of states (56 atoms, 5×5×5 k-mesh, 11×11×11 k-mesh for the density of states): 4.9 min on 16 vCPUs (Intel Xeon)."]}}